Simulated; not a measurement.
{"formula": "Ba4ZrRu3O12", "space_group": "R-3m", "property": "pair of antisites", "of": {"defect": "two of Ba, Ru and Zr on each other's sites", "charge": 0}, "method": {"name": "r²SCAN supercell, relaxed in a fixed cell", "program": "dft", "known_error": "It wasn't checked against measurement; in our tests larger cells changed it by up to 0.52 eV, and may change it by more where the two atoms aren't neighbours or leave their sites."}, "notes": ["Only the neutral defect was calculated, though in a crystal with a gap a charged one may cost less.", "An element's sites are numbered in the order in which the structure lists them.", "The remaining notes are on the crystal's structure and ground state.", "r²SCAN can choose the wrong magnetic order, or give one to a crystal that really has none."], "caution": "Some of these results are doubtful; see the notes after them.", "structure": {"cell": {"a": 5.809, "c": 28.891}, "sites": [["Ba", "6c", 0, 0, 0.129], ["Ba", "6c", 0, 0, 0.2865], ["Zr", "3a", 0, 0, 0], ["Ru", "3b", 0, 0, 0.5], ["Ru", "6c", 0, 0, 0.4127], ["O", "18h", 0.1553, 0.8447, 0.4556], ["O", "18h", 0.1633, 0.8367, 0.6256]], "relaxed_in": "r²SCAN", "starting_structure": "a calculated one from the Materials Project"}, "values": {"energy_to_exchange_two_nearby_atoms_eV": null}, "ground_state": {"method": "r²SCAN", "program": "dft", "energy_above_hull_meV_per_atom": 0, "magnetic_order": "antiferromagnetic", "kind_of_order_is_decided_in_this_method": false}, "notes_on_the_results": {"notes": ["Those differ slightly, which adds to the error of any difference between the runs, and can by itself fail a check.", "Its energy isn't settled. A pair that lies 7.04 eV above the cheapest fails a check. It changes the moments of atoms over 5.1 Å away by up to 0.4 μB, so the supercell has left the crystal's magnetic state. In a supercell of 80 atoms that repeats every 11.6 Å, the calculation gave 1.31 eV for the exchange of Ru2–Zr (4.06 Å). A lone swap's energy in this crystal may be very different, so nothing here counts as a value. A learned potential (PET-OMat) gave DFT its first guess. Ba1–Ru1 (3.53 Å), Ba2–Ru2 (3.65 Å) and Ba2–Ru2 (3.48 Å) don't count, since on relaxing one of the two atoms goes back to its own site.", "The remaining notes are on the crystal's structure and ground state.", "The magnetic order is undecided, since the states that were compared may fill their orbitals differently.", "Without a U, the gap in r²SCAN of a compound with moments on an open d shell can be several times too narrow.", "The ground state leaves out spin–orbit coupling, which is strong on Ru, and can change or remove the moments, and with them the order and any gap."]}, "run_times": {"this_property": ["The learned potential PET-OMat, relaxations of a supercell with an antisite pair, 2 runs (80 atoms): 68 s (3 defect positions) and 96 s (9 defect positions) on 16 vCPUs (AMD EPYC).", "r²SCAN relaxation in a fixed cell (80 atoms, 2×2×2 k-mesh, spin-polarised, 12 steps): 26 min on 16 vCPUs (Intel Xeon).", "r²SCAN single point, 23 runs (spin-polarised): from 22 s (40 atoms, 16 k-points) to 7.5 min (80 atoms, 48 k-points) on 16 vCPUs, summing to 40 min.", "r²SCAN relaxation in a fixed cell, 13 runs (80 atoms, 2×2×2 k-mesh, spin-polarised): from 63 s (5 steps) to 14 min (41 steps) on 16 vCPUs, summing to 63 min.", "Together these used 35 vCPU-hours.", "Its runs, timed or not, include those on the perfect crystal."]}}